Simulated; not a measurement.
{"formula": "CrNi12Cu3", "space_group": "P4/mmm", "property": "orbital make-up of the electronic states", "method": {"name": "r²SCAN, with Löwdin's projections of the states", "program": "our DFT code", "known_error": "In our tests on 61 crystals, our DFT code and VASP agreed within 0.05 eV on a centre and 1 point on a share nine times in ten, but another choice of orbitals often changes a share by 10 to 60% of itself, and typically moves a centre by 0.1 eV, or by 0.3 for an early metal's d and 0.7 for a metal's p."}, "notes": ["Our DFT code projects the states on free atoms' orbitals, made orthogonal by Löwdin's method, and our own script averages over energy, so counts and shares are approximate.", "A shell's centre is the mean energy of the middle 80% of its filled states, over all its element's atoms, and its marks are the means around their 10% and 90% points. Its count includes its share of the bonds, so a formally empty shell has one too.", "Energies are from the Fermi level, and states are counted down to −12 eV, or −17 for Cr 3d. A shell may have gaps between its marks, so its centre is a mean and needn't be a level. Weight in a distant band can pull a mark far out, and the centre too.", "Densities of states are of both spins, and are converged to about 5%, except beside narrow peaks and in dips. Those at the Fermi level are averaged over about 0.1 eV, so beside a steep edge they take in its tail.", "The rest of the states lies in shells that aren't named, such as most elements' outer s, or in no orbital, as between the atoms. Most metals' empty p shells aren't projected on, so their neighbours' counts and shares take in part of that weight.", "The remaining notes are on the crystal's structure and ground state.", "r²SCAN puts the magnetic metals Cr, Fe and Co too low in energy beside many of their compounds, so one that has been made can seem unstable, most of all where that element is among its competing phases.", "r²SCAN can give a metal moments that are too large, or that the real one lacks, and can choose the wrong order."], "caution": "The crystal's structure or ground state is in some doubt; see the notes after the results.", "values": {"filled_shells": {"Cr 3d": {"electrons_per_atom": 5.1, "centre_eV": -2.55, "lower_mark_eV": -4.7, "upper_mark_eV": -0.4}, "Ni 3d": {"electrons_per_atom": 8.8, "centre_eV": -2.02, "lower_mark_eV": -4.1, "upper_mark_eV": -0.5}, "Cu 3d": {"electrons_per_atom": 9.7, "centre_eV": -3.04, "lower_mark_eV": -4.5, "upper_mark_eV": -1.2}}, "states_at_the_fermi_level_per_eV_per_atom": 0.86, "mean_states_per_eV_per_atom_in_ranges_from_the_fermi_level": {"−1.5 to 0 eV": 2.01, "−0.3 to 0 eV": 1.23, "0 to 0.3 eV": 0.82, "0 to 1.5 eV": 0.58}, "shares_at_the_fermi_level_percent": {"Ni 3d": 76, "Cr 3d": 9, "Cu 3d": 5, "the rest": 10}, "states_at_the_fermi_level_per_eV_per_atom_of_its_element": {"Cr 3d": 1.19, "Ni 3d": 0.87, "Cu 3d": 0.23}}, "structure": {"cell": {"a": 3.504, "c": 14.023}, "sites": [["Cr", "1a", 0, 0, 0], ["Ni", "1c", 0.5, 0.5, 0], ["Ni", "1d", 0.5, 0.5, 0.5], ["Ni", "2h", 0.5, 0.5, 0.2509], ["Ni", "4i", 0, 0.5, 0.126], ["Ni", "4i", 0, 0.5, 0.3756], ["Cu", "1b", 0, 0, 0.5], ["Cu", "2g", 0, 0, 0.2516]], "relaxed_in": "r²SCAN", "starting_structure": "a calculated one from the Alexandria database"}, "ground_state": {"method": "r²SCAN", "program": "our DFT code", "energy_above_hull_meV_per_atom": 45, "magnetic_order": "ferrimagnetic", "kind_of_order_is_decided_in_this_method": false}, "notes_on_the_results": {"notes": ["Within 1.5 eV of the Fermi level the density of states, per eV and atom and averaged over about 0.1 eV, is highest (2.71) at −0.90 eV. Within 1.5 eV of the Fermi level it is lowest (0.33) at +1.45 eV.", "The remaining notes are on the crystal's structure and ground state.", "The magnetic order is undecided, since the lowest states are too close to rank with confidence."]}, "run_times": {"this_property": ["Our DFT code, r²SCAN single point with density of states (32 atoms, 147 k-points, 845-point k-mesh for the density of states, spin-polarised): 6.7 min on 16 vCPUs (Intel Xeon)."]}}